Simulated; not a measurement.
{"formula": "Zr2MnB2", "space_group": "P4/mbm", "property": "magnetic ground state among collinear orders", "method": {"name": "r²SCAN", "program": "dft", "known_error": "On metals of V to Ni other than oxides and halides in our tests, it told rightly whether a magnet has a net moment or is an antiferromagnet in 82 of 96, made strong magnets' net moments 14% too large on average, and gave moments to 13 of 22 that have no magnetic order. Its competing phases and elements may have used any of our builds. Put on one zero, their energies agreed within 0.13 meV per atom in nine of ten, but about one magnetic run in fifty ended in another state."}, "notes": ["The moments are spins alone, and a site's is that within a sphere whose radius is about 0.4 of its atom's shortest bond.", "Plain r²SCAN's moments in the antiferromagnetic metals that we tested were about right where the measured ones are large, but 1 to 2 μB too high where those are about 2 μB or less. Plain r²SCAN also gives moments, small or large, to many metals that have no magnetic order."], "caution": "Some of these results are doubtful; see the notes after them.", "structure": {"cell": {"a": 6.157, "c": 3.539}, "sites": [["Zr", "4g", 0.1809, 0.6809, 0], ["Mn", "2b", 0, 0, 0.5], ["B", "4h", 0.3957, 0.8957, 0.5]], "relaxed_in": "r²SCAN", "starting_structure": "a calculated one from the Alexandria database"}, "values": {"magnetic_order": "antiferromagnetic", "kind_of_order_is_decided_in_this_method": true, "net_moment_μB_per_formula_unit": 0.0, "site_moments_μB": {"Zr": [0.2, -0.2, 0.0], "Mn": [3.09, -3.09], "B": [0.05, -0.05, 0.0]}, "list_of_orders": [{"order": "the ground state's order (spins opposed in none of the Mn–Mn pairs at 3.54 Å and half at 4.35 Å)", "energy_meV_per_magnetic_atom": -67}, {"order": "parallel spins", "energy_meV_per_magnetic_atom": 0}, {"order": "spins opposed in all of the Mn–Mn pairs at 3.54 Å and half at 4.35 Å", "energy_meV_per_magnetic_atom": 9.3}, {"order": "spins opposed in all of the Mn–Mn pairs at 3.54 Å and all at 4.35 Å", "energy_meV_per_magnetic_atom": 22}]}, "ground_state": {"method": "r²SCAN", "program": "dft", "energy_above_hull_meV_per_atom": 134}, "notes_on_the_results": {"notes": ["By their coarse meshes of k-points, the list's energies can be several meV off.", "Spins are parallel out to 3.54 Å, and opposed in half of the Mn–Mn pairs at 4.35 Å and in half at 5.61 Å. The spins form alternating (110) layers, 4.4 Å apart.", "This is the lowest state found from 21 collinear starts. The list's distances and energies, per Mn, are from rougher runs with fewer k-points, on one structure close to the final one. With the two compared states relaxed and with the full k-points, this state lies 60 meV per Mn below parallel spins. The list leaves out further states, from +44 up.", "In its magnetic order, a distortion strains the crystal by up to 0.6%, which is averaged out in the structure that is given."]}}